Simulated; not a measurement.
{"formula": "Sc2Ni2Pd", "space_group": "P4/mbm", "property": "plasma frequency and Fermi velocity", "method": {"name": "r²SCAN", "program": "The DFT code and BoltzTraP2 26.3.1", "known_error": "In our tests on 28 metals, its plasma frequencies missed the measured ones by 13% in the median and were mostly too high, most of all in the magnets Fe and FeSn, at 1.7 and 2.6 times the measured."}, "notes": ["BoltzTraP2 interpolated the bands from 855 irreducible k-points. The sums over the Fermi surface are at 300 K, without spin–orbit coupling. The plasma frequency is Drude's, unscreened. All electrons are taken to have one mean free path λ, which isn't calculated. Correlations that make electrons heavier are left out."], "values": {"plasma_frequency_eV": 4.06, "rms_fermi_velocity_1e5_m_per_s": 4.3, "resistivity_times_mean_free_path_1e-16_ohm_m2": 13.6, "lowest_plasma_frequency_eV": 3.93, "highest_plasma_frequency_eV": 4.3, "resistivity_times_mean_free_path_along_best_axis_1e-16_ohm_m2": 13.1, "resistivity_times_mean_free_path_along_worst_axis_1e-16_ohm_m2": 14.6}, "structure": {"cell": {"a": 6.817, "c": 3.356}, "sites": [["Sc", "4g", 0.1794, 0.6794, 0], ["Ni", "4h", 0.3791, 0.8791, 0.5], ["Pd", "2b", 0, 0, 0.5]], "relaxed_in": "r²SCAN", "starting_structure": "a calculated one from the Alexandria database"}, "ground_state": {"method": "r²SCAN", "program": "dft", "energy_above_hull_meV_per_atom": 94, "magnetic_order": "none"}, "notes_on_the_results": {"notes": ["The plasma frequency is 3.93 eV in the ab plane and 4.30 along c, with a root mean square of 4.06. On their own k-mesh, these sums have 0.53 states per eV and atom at the Fermi level.", "The resistivity times λ is 13.1 × 10⁻¹⁶ Ω m² in the ab plane and 14.6 along c, with a harmonic mean of 13.6."]}, "run_times": {"this_property": ["r²SCAN single point with band energies (10 atoms, 256 k-points, bands at 60 k-points): 29 s on 4 vCPUs (Intel Xeon).", "r²SCAN single point with band energies, 6 runs (10 atoms, 256 k-points): from 7 s (bands at 336 k-points) to 25 s (bands at 320 k-points) on 16 vCPUs, summing to 1.8 min.", "BoltzTraP2, band interpolation and Boltzmann transport, 4 runs (10 atoms, 8 bands): from 4 s (60 irreducible k-points) to 10 s (855 irreducible k-points) on 4 vCPUs (AMD EPYC), summing to 25 s.", "Together these used 32 vCPU-minutes."]}}